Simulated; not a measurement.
{"material": "amorphous SiO₂/largely crystalline HfO₂ with an oxide layer of 50% In and 50% Nd", "family": "dipole layers between amorphous silica and largely crystalline hafnia", "design": {"dopant": "Nd", "codopant": "In", "share": 50}, "added_cations_1e14_per_cm2": {"In": 3.63, "Nd": 3.63}, "method": "Learned potentials made this structure. NEP89 quenched the two films, and PET-MAD relaxed them, and then, with every mass set to 25 u, melted the middle of the stack at 5000 K, held it at 3200 K for 4.5 ps, cooled it to 1400 K in 9 ps and then to 100 K, and relaxed it. r²SCAN in our DFT code at 500 eV (PAW, Γ point, dipole correction) then relaxed it for up to 12 steps, towards 0.12 eV/Å. Atoms tagged 0 stayed where the potentials put them, and those tagged 2 moved as one body. The undoped stacks' and crystalline oxides' values were calculated beforehand in our DFT code, with the same PAW files. A threshold shift is the vacuum step of a blank, which is the same stack with a layer of HfO₂, less this stack's. The learned potential is poor for open 4f shells, so it melted La in place of Nd, and only the DFT relaxation tells the two apart. There Nd is trivalent, with its 4f electrons held in the core, so their levels are left out of the gap.", "check_against_measurements": "This method missed its check: for six elements, differences between mean shifts were 0.32 V off, where 0.25 was allowed and predicting no change gives 0.44. That supports a large change's direction, and not its size. The other quantities are unchecked. No measured shift was compared for In. No measured shift was compared for Nd.", "limits": "There is no silicon channel, gate metal or fixed charge, and the layer was put at the interface by hand. The potentials have no explicit long-range electrostatics. PET-MAD's energies favour large dipoles more than r²SCAN's do, so it probably exaggerates differences between layers. The slab's free faces can set its gap. The melt's height is fixed by an assumed volume for each oxide, which the added thickness mostly repeats.", "note": "This is one small glass. Its step scatters from glass to glass by 0.6 to 1.2 V, depending on the layer, so only the mean of many is a prediction. A state's shares are as our DFT code divides it among the atoms, and another division would give other shares.", "caution": "Some of these results are doubtful; see the notes after them.", "zero_of_the_shifts": "The blank only adds HfO₂ to HfO₂, which should shift nothing, yet its vacuum step lies 0.26 ± 0.05 V from that of the stack with no layer, for an unknown cause. So the zero of these shifts is unsure by about that much, and those from the blank were mostly more negative than the measured ones.", "threshold_shift_of_all_cells_V": {"mean": -0.443, "standard_error": 0.072, "cells": 127, "mean_from_the_stack_with_no_layer": -0.181}, "r2SCAN": {"vacuum_step_hafnia_less_silica_eV": -0.381, "slab_gap_eV": 3.724, "highest_filled_state_shares": {"O": 0.96, "Si": 0.0, "Hf": 0.04, "Nd": 0.0, "In": 0.0}, "lowest_empty_state_shares": {"O": 0.61, "Si": 0.05, "Hf": 0.05, "Nd": 0.11, "In": 0.18}, "threshold_shift_V": -0.57, "largest_force_left_eV_per_angstrom": 0.084, "dopants": {"In": {"effective_coordination_number": 4.68, "oxygen_bond_angstrom": 2.106, "share_of_its_oxygens_on_Si": 0.32, "share_of_its_oxygens_on_Hf": 0.68}, "Nd": {"effective_coordination_number": 4.51, "oxygen_bond_angstrom": 2.347, "share_of_its_oxygens_on_Si": 0.56, "share_of_its_oxygens_on_Hf": 0.44}}, "Si_O_Si_bridges": 41, "oxygens_on_one_Si": 14, "O_O_bonds": 0}, "structure_from_the_learned_potentials": {"cell_angstrom": [10.5, 10.5, 29.0], "elements": "O O O O Si O O Si O O O Si O O Si O O Si O O O O O O O O O O Si O Si O Si O O Si O Si O O O O Si O Si O O Si O O Si Si Si O O Si O O O O O Si Si O Si Si O Si Si Si O O O O O O O O O O Hf Hf Hf Hf Hf O Hf O O Hf Hf O O O O O O O O Hf O O O Hf Hf O Hf O O Hf Hf O Hf O O Hf O O O O O O Hf O O Hf Hf Hf O O Hf Hf Hf O Hf O O O O O O O O O O O Nd O O O O In Nd O Nd Nd O O In O O O In In", "tags": "01000010101100001000110010110110011101110110101010101000111111100011011021212121222121112212122222112212122111122221211112211211211122221111122111111111111111111111", "positions_angstrom": [[1.927, 1.31, 7.519], [4.232, 7.267, 12.009], [3.949, 4.829, 5.748], [0.362, 1.265, 5.398], [1.901, 1.433, 5.886], [4.692, 8.739, 5.264], [6.936, 6.542, 11.744], [2.369, 4.428, 5.878], [2.331, 4.09, 11.103], [0.579, 6.617, 7.321], [0.066, 9.659, 11.671], [7.791, 5.642, 10.702], [9.398, 4.539, 7.099], [5.057, 4.369, 7.948], [8.849, 8.543, 5.943], [2.846, 0.21, 5.371], [0.122, 8.029, 9.589], [0.757, 1.27, 8.635], [10.086, 7.746, 5.222], [2.122, 8.178, 5.742], [1.012, 2.07, 12.266], [9.12, 6.591, 13.186], [7.41, 8.107, 5.31], [7.438, 3.297, 8.324], [5.417, 2.601, 10.046], [5.612, 6.641, 6.557], [4.773, 8.095, 9.614], [1.04, 10.409, 9.399], [5.364, 5.053, 6.517], [0.872, 6.248, 11.786], [6.058, 4.143, 15.038], [6.166, 9.104, 7.382], [8.04, 3.655, 6.847], [2.809, 6.306, 9.992], [8.719, 4.478, 11.255], [9.053, 8.043, 9.143], [9.86, 1.13, 7.831], [1.896, 2.482, 11.003], [3.212, 1.574, 10.76], [0.926, 2.474, 9.676], [2.357, 2.89, 5.324], [8.396, 9.223, 10.125], [7.858, 6.336, 14.216], [6.804, 4.389, 6.036], [1.534, 5.438, 10.561], [1.598, 4.3, 7.333], [5.355, 0.342, 11.742], [5.981, 8.136, 6.074], [8.262, 9.828, 12.752], [1.528, 5.65, 5.123], [4.774, 1.123, 10.489], [9.491, 1.085, 6.243], [6.062, 3.699, 9.053], [8.904, 10.156, 5.792], [3.611, 9.394, 7.57], [0.962, 7.053, 5.804], [7.184, 4.825, 13.977], [8.412, 6.605, 9.542], [0.403, 5.124, 9.446], [8.941, 1.258, 11.012], [6.416, 4.912, 10.069], [9.003, 10.214, 11.382], [3.533, 7.626, 10.604], [8.875, 8.168, 7.517], [4.966, 9.235, 8.46], [0.256, 5.11, 7.837], [2.435, 8.779, 10.798], [0.205, 6.16, 13.29], [3.306, 9.262, 5.97], [0.937, 9.18, 10.386], [5.062, 0.178, 9.187], [8.444, 2.309, 6.023], [2.532, 6.562, 23.815], [2.616, 0.146, 20.202], [2.528, 1.313, 23.818], [4.328, 0.294, 18.134], [6.03, 9.002, 23.874], [6.092, 2.751, 19.964], [4.277, 1.352, 21.864], [6.562, 7.356, 14.278], [9.531, 5.191, 22.344], [4.281, 2.606, 23.448], [0.782, 7.854, 23.445], [0.751, 3.596, 15.415], [7.779, 7.855, 23.445], [1.067, 0.184, 18.169], [0.303, 6.958, 19.818], [9.66, 0.214, 20.074], [7.78, 1.355, 21.863], [0.781, 2.604, 23.446], [0.881, 1.6, 19.75], [2.531, 9.003, 23.877], [7.737, 2.934, 18.094], [0.782, 4.076, 22.057], [0.776, 1.354, 21.862], [2.531, 3.754, 23.875], [9.529, 6.559, 23.816], [7.778, 6.604, 21.861], [9.584, 3.778, 16.447], [2.777, 9.483, 18.397], [6.029, 6.561, 23.815], [9.531, 3.75, 23.869], [7.868, 5.468, 18.385], [2.533, 10.441, 22.349], [9.678, 9.959, 18.017], [6.03, 1.312, 23.818], [6.03, 5.191, 22.344], [2.781, 8.272, 16.679], [9.8, 5.289, 20.247], [8.544, 7.078, 17.439], [4.356, 1.619, 19.726], [7.78, 9.328, 22.058], [6.03, 10.441, 22.348], [9.531, 8.999, 23.869], [6.031, 3.753, 23.872], [9.494, 4.146, 18.514], [4.278, 6.602, 21.858], [9.438, 0.565, 16.313], [6.794, 8.052, 17.249], [4.363, 3.113, 18.163], [5.688, 5.467, 20.118], [4.28, 4.076, 22.058], [4.28, 7.853, 23.446], [4.542, 8.291, 18.822], [4.67, 4.584, 14.303], [7.781, 2.606, 23.446], [7.796, 1.583, 19.774], [6.09, 4.289, 18.514], [4.28, 9.326, 22.059], [2.448, 5.362, 20.06], [2.655, 4.139, 18.382], [4.037, 6.657, 19.802], [9.532, 10.441, 22.346], [0.784, 9.327, 22.059], [2.531, 5.19, 22.345], [7.78, 4.077, 22.056], [6.044, 0.213, 20.252], [9.544, 2.669, 19.914], [0.874, 3.151, 18.244], [2.08, 7.878, 19.453], [0.053, 6.059, 17.959], [9.531, 1.309, 23.818], [0.78, 6.602, 21.861], [7.773, 0.228, 18.239], [10.084, 8.452, 16.712], [9.446, 2.2, 14.162], [6.308, 8.796, 12.302], [0.324, 4.586, 13.702], [6.083, 4.939, 16.457], [1.984, 4.886, 16.425], [2.625, 2.682, 19.943], [8.243, 2.203, 15.987], [4.874, 7.012, 16.234], [1.51, 1.835, 15.295], [5.023, 5.127, 12.173], [0.237, 0.311, 14.406], [8.609, 6.33, 15.639], [4.15, 5.684, 18.032], [9.517, 2.873, 12.221], [9.333, 8.146, 19.158], [6.412, 2.599, 15.215], [1.026, 7.114, 14.289], [6.098, 9.581, 18.492], [1.155, 6.978, 16.325]]}, "structure_after_r2SCAN": {"cell_angstrom": [10.5, 10.5, 29.0], "elements": "O O O O Si O O Si O O O Si O O Si O O Si O O O O O O O O O O Si O Si O Si O O Si O Si O O O O Si O Si O O Si O O Si Si Si O O Si O O O O O Si Si O Si Si O Si Si Si O O O O O O O O O O Hf Hf Hf Hf Hf O Hf O O Hf Hf O O O O O O O O Hf O O O Hf Hf O Hf O O Hf Hf O Hf O O Hf O O O O O O Hf O O Hf Hf Hf O O Hf Hf Hf O Hf O O O O O O O O O O O Nd O O O O In Nd O Nd Nd O O In O O O In In", "tags": "01000010101100001000110010110110011101110110101010101000111111100011011021212121222121112212122222112212122111122221211112211211211122221111122111111111111111111111", "positions_angstrom": [[1.927, 1.31, 7.519], [4.206, 7.335, 12.023], [3.949, 4.829, 5.748], [0.362, 1.265, 5.398], [1.901, 1.433, 5.886], [4.692, 8.739, 5.264], [6.894, 6.613, 11.655], [2.369, 4.428, 5.878], [2.302, 4.093, 11.108], [0.579, 6.617, 7.321], [0.013, 9.668, 11.659], [7.749, 5.661, 10.665], [9.398, 4.539, 7.099], [5.057, 4.369, 7.948], [8.849, 8.543, 5.943], [2.846, 0.21, 5.371], [0.083, 8.036, 9.587], [0.757, 1.27, 8.635], [10.086, 7.746, 5.222], [2.122, 8.178, 5.742], [0.968, 2.051, 12.229], [8.996, 6.603, 13.113], [7.41, 8.107, 5.31], [7.438, 3.297, 8.324], [5.424, 2.567, 10.028], [5.612, 6.641, 6.557], [4.743, 8.1, 9.61], [1.035, 10.406, 9.393], [5.364, 5.053, 6.517], [0.79, 6.257, 11.731], [5.9, 4.074, 14.917], [6.166, 9.104, 7.382], [8.04, 3.655, 6.847], [2.801, 6.309, 10.014], [8.699, 4.516, 11.208], [9.019, 8.033, 9.137], [9.86, 1.13, 7.831], [1.884, 2.481, 11.0], [3.203, 1.58, 10.747], [0.924, 2.48, 9.662], [2.357, 2.89, 5.324], [8.341, 9.203, 10.112], [7.724, 6.301, 14.126], [6.804, 4.389, 6.036], [1.516, 5.437, 10.559], [1.598, 4.3, 7.333], [5.327, 0.308, 11.726], [5.981, 8.136, 6.074], [8.228, 9.846, 12.729], [1.528, 5.65, 5.123], [4.758, 1.108, 10.482], [9.491, 1.085, 6.243], [6.053, 3.682, 9.054], [8.904, 10.156, 5.792], [3.611, 9.394, 7.57], [0.962, 7.053, 5.804], [6.994, 4.821, 13.824], [8.374, 6.586, 9.476], [0.398, 5.118, 9.436], [8.911, 1.251, 10.952], [6.375, 4.885, 10.091], [8.944, 10.215, 11.342], [3.507, 7.648, 10.612], [8.875, 8.168, 7.517], [4.966, 9.235, 8.46], [0.256, 5.11, 7.837], [2.391, 8.782, 10.807], [0.068, 6.124, 13.204], [3.306, 9.262, 5.97], [0.899, 9.184, 10.383], [5.057, 0.178, 9.174], [8.444, 2.309, 6.023], [2.395, 6.464, 23.678], [2.498, 0.048, 20.054], [2.391, 1.215, 23.681], [4.212, 0.189, 17.995], [5.892, 8.904, 23.737], [5.958, 2.653, 19.84], [4.14, 1.254, 21.727], [6.433, 7.334, 14.202], [9.393, 5.093, 22.207], [4.143, 2.508, 23.311], [0.644, 7.756, 23.309], [0.614, 3.455, 15.256], [7.642, 7.757, 23.308], [0.931, 0.064, 18.036], [0.235, 6.829, 19.687], [9.521, 0.121, 19.927], [7.642, 1.257, 21.726], [0.643, 2.506, 23.31], [0.743, 1.501, 19.622], [2.393, 8.905, 23.74], [7.608, 2.839, 17.97], [0.644, 3.978, 21.921], [0.639, 1.256, 21.725], [2.393, 3.656, 23.738], [9.392, 6.461, 23.679], [7.64, 6.507, 21.724], [9.481, 3.66, 16.334], [2.653, 9.399, 18.258], [5.891, 6.463, 23.679], [9.393, 3.652, 23.732], [7.739, 5.366, 18.267], [2.395, 10.343, 22.212], [9.556, 9.848, 17.866], [5.892, 1.214, 23.681], [5.893, 5.093, 22.208], [2.674, 8.157, 16.551], [9.672, 5.199, 20.113], [8.445, 6.965, 17.343], [4.22, 1.53, 19.594], [7.642, 9.23, 21.921], [5.893, 10.343, 22.211], [9.393, 8.901, 23.732], [5.893, 3.655, 23.736], [9.374, 4.039, 18.403], [4.141, 6.504, 21.722], [9.26, 0.405, 16.127], [6.729, 7.989, 17.126], [4.229, 3.012, 18.034], [5.54, 5.37, 19.972], [4.142, 3.978, 21.922], [4.142, 7.755, 23.309], [4.454, 8.149, 18.591], [4.516, 4.449, 14.16], [7.643, 2.508, 23.31], [7.674, 1.49, 19.648], [5.96, 4.184, 18.394], [4.143, 9.228, 21.922], [2.283, 5.284, 19.917], [2.516, 4.032, 18.245], [3.888, 6.572, 19.666], [9.394, 10.343, 22.209], [0.647, 9.229, 21.922], [2.393, 5.093, 22.209], [7.642, 3.979, 21.92], [5.909, 0.112, 20.116], [9.407, 2.576, 19.81], [0.733, 3.029, 18.144], [2.01, 7.804, 19.346], [-0.046, 5.937, 17.838], [9.393, 1.211, 23.682], [0.642, 6.504, 21.724], [7.654, 0.149, 18.1], [9.989, 8.326, 16.59], [9.355, 2.155, 14.065], [6.287, 8.791, 12.312], [0.156, 4.537, 13.567], [5.918, 4.871, 16.332], [1.829, 4.734, 16.288], [2.494, 2.59, 19.814], [8.12, 2.106, 15.88], [4.794, 6.987, 16.258], [1.373, 1.698, 15.2], [5.022, 5.214, 12.156], [0.062, 0.226, 14.25], [8.46, 6.209, 15.543], [3.973, 5.586, 17.905], [9.474, 2.883, 12.148], [9.274, 8.04, 19.032], [6.311, 2.542, 15.081], [0.901, 7.061, 14.198], [5.99, 9.495, 18.377], [1.061, 6.85, 16.214]]}, "notes_on_the_results": {"known_limit": "Where our DFT code holds a lanthanide's 4f shell in the core, it uses pslibrary's PAW files with an added f projector. That projector was set by agreement with VASP, so a repeat in VASP isn't wholly independent. "}, "run_times": ["melt and quench of 2 cells with the learned potential PET-MAD, 64 runs (164 atoms): 2,757 to 4,960 s each on 4 vCPUs (AMD EPYC, Intel Xeon).", "r²SCAN relaxation in our DFT code, 127 runs (164 atoms): 118 to 1,465 s each on 16 vCPUs (AMD EPYC, Intel Xeon).", "HSE06 single point in our DFT code, 4 runs (164 atoms): 840 to 1,235 s each on 16 vCPUs (Intel Xeon)."]}